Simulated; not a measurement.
{"formula": "MnN", "space_group": "F-43m", "property": "surface energy and work function", "of": {"face": "(1 0 0)", "terminations": ["Mn, with N at 1.10 Å beneath it as cut", "N, with Mn at 1.10 Å beneath it as cut"]}, "method": {"name": "r²SCAN on a slab", "program": "dft", "known_error": "In our r²SCAN tests on four faces of Fe and Ni, work functions were 0.25 to 1.0 eV too low, and Fe's mean surface energy matched measurement; other magnets' are untested."}, "notes": ["The slab was started in the crystal's magnetic order, and no other was tried at the face.", "The surface stress is rough: in our test on one face of a metal, it went from 0.8 to 1.9 N/m with the mesh and the thickness.", "The moments are sizes, for each element's outermost atoms, however deep those lie. Each is within a sphere whose radius is about 0.4 of its atom's shortest bond, so a change in that bond at the face changes the value by that alone.", "The cut breaks 20.3 Mn–N (1.92 to 1.95 Å) bonds per nm², for the two new faces together.", "The slab's two sides differ, so its energy and stress are their means, and any pair of numbers is in the order of the terminations.", "The slab is bare and stoichiometric. A learned potential (PET-OMat) chose its cut and starting positions, from which r²SCAN relaxed it, with its middle held. A reconstruction may have been missed, and no other thickness was tried.", "The remaining notes are on the crystal's structure and ground state.", "r²SCAN can give a metal moments that are too large, or that the real one lacks, and can choose the wrong order."], "caution": "The crystal's structure or ground state is in some doubt; see the notes after the results.", "values": {"mean_surface_energy_J_per_m2": 2.15, "work_function_eV": [3.29, 6.29], "mean_tensile_surface_stress_averaged_over_directions_N_per_m": 0.4, "outer_atoms_move_out_from_slab_middle_A": [{"Mn": -0.03}, {"N": -0.35}], "moment_within_spheres_of_topmost_atoms_μB": [{"Mn": 3.13}, {"Mn": 2.04}], "their_moment_within_spheres_in_the_crystal_μB": [{"Mn": 2.84}, {"Mn": 2.84}]}, "structure": {"cell": {"a": 4.443}, "sites": [["Mn", "4a", 0, 0, 0], ["N", "4c", 0.25, 0.25, 0.25]], "relaxed_in": "r²SCAN", "starting_structure": "a calculated one from the Materials Project", "slab": {"atoms": 20, "thickness_A": 11.1, "surface_cell": {"a": 3.14, "b": 6.28, "gamma": 90.0}}}, "ground_state": {"method": "r²SCAN", "program": "dft", "energy_above_hull_meV_per_atom": 149, "magnetic_order": "antiferromagnetic"}, "notes_on_the_results": {"notes": ["Another cut of this face gives 2.0 J/m², as the mean of its two sides.", "Another cut of this face gives 2.04 J/m².", "The remaining notes are on the crystal's structure and ground state.", "The crystal lies 149 meV per atom above another structure of this formula, one from the Materials Project in space group Fm-3m.", "In its magnetic order, a distortion shifts atoms by up to 0.01 Å, which is averaged out in the structure that is given."]}, "run_times": {"this_property": ["The learned potential PET-OMat, first guess at the structure, which DFT may not use (4 atoms): 24 s on 4 vCPUs (AMD EPYC).", "The learned potential PET-OMat, screening and relaxations of candidate slabs, 3 runs (at most 96 atoms): from 29 s (1 face) to 2.1 min (7 faces) on 16 vCPUs (AMD EPYC), summing to 3.8 min.", "r²SCAN relaxation in a fixed cell (12 atoms, 144 k-points, spin-polarised, cell with vacuum, 5 steps): 4 s on one H100 GPU.", "r²SCAN relaxation in a fixed cell (28 atoms, 49 k-points, spin-polarised, cell with vacuum, 9 steps): 58 s on 16 vCPUs (AMD EPYC).", "r²SCAN single point, 3 runs (spin-polarised): from 33 s (12 atoms, 324 k-points, cell with vacuum) to 2.9 min (4 atoms, 4,200 k-points) on 4 vCPUs, summing to 4.1 min.", "r²SCAN single point (28 atoms, 100 k-points, spin-polarised, cell with vacuum): 52 s on 16 vCPUs (AMD EPYC).", "r²SCAN relaxation in a fixed cell, 3 runs (spin-polarised, cell with vacuum): from 93 s (20 atoms, 72 k-points, 7 steps) to 7.7 min (40 atoms, 36 k-points, 11 steps) on 16 vCPUs (Intel Xeon), summing to 14 min.", "r²SCAN single point, 5 runs (spin-polarised): from 50 s (8 atoms, 2,160 k-points) to 6.5 min (40 atoms, 81 k-points, cell with vacuum) on 16 vCPUs (Intel Xeon), summing to 12 min.", "r²SCAN single point (4 atoms, 4,860 k-points, spin-polarised): 2.7 min on 4 vCPUs (Intel Xeon).", "Together these used 8.9 vCPU-hours and 4 s of an H100.", "These runs were for 5 cuts of its faces together."]}}